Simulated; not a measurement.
{"formula": "Ba2AuZn4Ge3", "space_group": "P-4m2", "property": "plasma frequency and Fermi velocity", "method": {"name": "r²SCAN", "program": "The DFT code and BoltzTraP2 26.3.1", "known_error": "In our tests on 28 metals, its plasma frequencies missed the measured ones by 13% in the median and were mostly too high, most of all in the magnets Fe and FeSn, at 1.7 and 2.6 times the measured."}, "notes": ["BoltzTraP2 interpolated the bands from 1560 irreducible k-points. The sums over the Fermi surface are at 300 K, without spin–orbit coupling. The plasma frequency is Drude's, unscreened. All electrons are taken to have one mean free path λ, which isn't calculated. Correlations that make electrons heavier are left out."], "values": {"plasma_frequency_eV": 3.68, "rms_fermi_velocity_1e5_m_per_s": 6.05, "resistivity_times_mean_free_path_1e-16_ohm_m2": 27.1, "lowest_plasma_frequency_eV": 2.38, "highest_plasma_frequency_eV": 4.18, "resistivity_times_mean_free_path_along_best_axis_1e-16_ohm_m2": 21.7, "resistivity_times_mean_free_path_along_worst_axis_1e-16_ohm_m2": 53.9}, "structure": {"cell": {"a": 4.58, "c": 10.398}, "sites": [["Ba", "2g", 0, 0.5, 0.2519], ["Au", "1a", 0, 0, 0], ["Zn", "1c", 0.5, 0.5, 0.5], ["Zn", "1d", 0, 0, 0.5], ["Zn", "2g", 0, 0.5, 0.8761], ["Ge", "1b", 0.5, 0.5, 0], ["Ge", "2g", 0, 0.5, 0.6293]], "relaxed_in": "r²SCAN", "starting_structure": "a calculated one from the Alexandria database"}, "ground_state": {"method": "r²SCAN", "program": "dft", "energy_above_hull_meV_per_atom": 29, "magnetic_order": "none"}, "notes_on_the_results": {"notes": ["The plasma frequency is 4.18 eV in the ab plane and 2.38 along c, with a root mean square of 3.68. On their own k-mesh, these sums have 0.31 states per eV and atom at the Fermi level.", "The resistivity times λ is 21.7 × 10⁻¹⁶ Ω m² in the ab plane and 53.9 along c, with a harmonic mean of 27.1."]}, "run_times": {"this_property": ["r²SCAN single point with band energies (10 atoms, 196 k-points, bands at 50 k-points): 34 s on 4 vCPUs (AMD EPYC).", "r²SCAN single point with band energies, 8 runs (10 atoms, 196 k-points): from 14 s (bands at 105 k-points) to 58 s (bands at 1,560 k-points) on 16 vCPUs (AMD EPYC), summing to 4.2 min.", "BoltzTraP2, band interpolation and Boltzmann transport, 5 runs (10 atoms, 4 bands): from 5 s (50 irreducible k-points) to 18 s (1,560 irreducible k-points) on 4 vCPUs (Intel Xeon), summing to 42 s.", "Together these used 72 vCPU-minutes."]}}